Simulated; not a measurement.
{"formula": "Sc4BiSb2Te", "space_group": "P2/m", "property": "optical response and colour of a metal", "method": {"name": "r²SCAN+rVV10", "program": "dft", "known_error": "In our tests on 21 metals, its reflectance near 633 nm missed the measured one by 4 percentage points in the median, but by 19 to 28 in copper, TiN and AuAl₂, and in an earlier test by 38 in VN."}, "notes": ["The spectrum is that of independent particles, without local fields or spin–orbit coupling. The free electrons' damping isn't calculated, but taken as 0.1 eV. The transitions between bands are smeared by 0.1 eV, and their lifetimes, which would smooth peaks and dips, are left out.", "A reflectance is a flat surface's at normal incidence, and the colour is that of its mirror reflection in daylight. They and ε are means over polarisations. The film is free-standing and has that mean ε, and the sunlight is AM1.5G. The sphere is far smaller than the wavelength, and a value for a range is a mean over photon energy.", "The lowest plasmon is taken as the first energy at which ε₁ rises through zero with an ε₂ under 2, or under 5 if that zero is sharp. The strongest peak of energy loss can lie far higher. Over 8 eV ε₁ often grazes zero, so the plasmon can be many eV wide, and another zero could have counted. Its energy hasn't been tested against measurement."], "structure": {"cell": {"a": 7.212, "b": 4.16, "c": 7.217, "beta": 109.35}, "sites": [["Sc", "2m", 0.2451, 0, 0.7402], ["Sc", "2n", 0.2516, 0.5, 0.2581], ["Bi", "1a", 0, 0, 0], ["Sb", "1f", 0, 0.5, 0.5], ["Sb", "1g", 0.5, 0, 0.5], ["Te", "1e", 0.5, 0.5, 0]], "relaxed_in": "r²SCAN+rVV10", "starting_structure": "a calculated one from the Alexandria database"}, "values": {"unscreened_plasma_energy_of_free_electrons_eV": 3.39, "polarisation_of_plasmon_and_onset": "none, as they are those of the mean ε", "lowest_plasmon_eV": 15.86, "interband_onset_eV": null, "reflectance_percent": {"450 nm": 42, "550 nm": 42, "633 nm": 40, "650 nm": 39}, "permittivity_at_633_nm": {"ε1": 9.7, "ε2": 12}, "interband_ε2": {"0.5 eV": 6.7, "0.75 eV": 8.2, "1 eV": 9.6, "1.25 eV": 11, "1.5 eV": 11, "2 eV": 12, "3 eV": 13, "5 eV": 7.3}, "colour_CIELAB": {"L*": 70, "a*": -1, "b*": -1, "C*": 1}, "sunlight_absorbed_by_an_opaque_piece_percent": 59, "daylight_through_a_10_nm_film_percent": 32, "width_of_hyperbolic_range_eV": 0.0, "absorption_of_a_small_sphere_in_water_um2_per_um3": {"400 to 700 nm": 12, "700 to 1350 nm": 6.2}, "mean_interband_ε2_from_800_to_2500_nm": 9.4}, "ground_state": {"method": "r²SCAN+rVV10", "program": "dft", "energy_above_hull_meV_per_atom": 12, "magnetic_order": "none"}, "notes_on_the_results": {"notes": ["The mean ε₁ first rises through zero at 0.77 eV, but with an ε₂ of 11 that is too damped to count as a plasmon. The lowest zero that is sharp, or has little loss, is the plasmon at 15.86 eV.", "Up to 8 eV, the mean ε₂ of the transitions between bands has local peaks of 14 at 2.4 eV and 7.9 at 5.9 eV. It is already over 1 at 0.3 eV, the lowest energy that is looked at, so no onset is given. A clear window, in which it stays under 1 just above the plasmon, is looked for only where the plasmon lies under 5 eV.", "Between 0.5 and 5 eV, a small sphere of it in water absorbs with its most prominent peak at 0.73 eV, where its cross-section for each volume is 7.1 μm² per μm³ and ε is −2.7 + 9.9i for the polarisation that absorbs most. By 5 eV that cross-section has risen further, to 64. The sphere's plasmon needs ε₁ near −3.5 and a small ε₂.", "From 5.23 eV to 5.42 eV, ε₁ is negative for one polarisation and positive for another, and that is the widest of several such stretches. But to count as hyperbolic it has to be larger in size than ε₂ in both, and no such range is 0.05 eV wide. Within that stretch it comes nearest at 5.37 eV, where ε is −0.29 + 6.5i along b and 0.28 + 6.7i at 54° from c."]}, "run_times": {"this_property": ["r²SCAN+rVV10 single point with independent-particle optics (8 atoms, 288 k-points, 72-point k-mesh for the optics, 131 bands, k·p interpolation between the k-points): 33 s on 16 vCPUs (AMD EPYC)."]}}